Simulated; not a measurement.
{"formula": "Nb3Bi", "space_group": "Pm-3n", "property": "optical response and colour of a metal", "method": {"name": "r²SCAN", "program": "dft", "known_error": "In our tests on 21 metals, its reflectance near 633 nm missed the measured one by 4 percentage points in the median, but by 19 to 28 in copper, TiN and AuAl₂, and in an earlier test by 38 in VN."}, "notes": ["The spectrum is that of independent particles, without local fields or spin–orbit coupling. The free electrons' damping isn't calculated, but taken as 0.1 eV. The transitions between bands are smeared by 0.1 eV, and their lifetimes, which would smooth peaks and dips, are left out.", "A reflectance is a flat surface's at normal incidence, and the colour is that of its mirror reflection in daylight. They and ε are means over polarisations. The film is free-standing and has that mean ε, and the sunlight is AM1.5G. The sphere is far smaller than the wavelength, and a value for a range is a mean over photon energy. The dip is the lowest clear local minimum from 390 to 750 nm, and its place is only rough.", "The lowest plasmon is taken as the first energy at which ε₁ rises through zero with an ε₂ under 2, or under 5 if that zero is sharp. The strongest peak of energy loss can lie far higher. Over 8 eV ε₁ often grazes zero, so the plasmon can be many eV wide, and another zero could have counted. Its energy hasn't been tested against measurement."], "values": {"unscreened_plasma_energy_of_free_electrons_eV": 2.21, "lowest_plasmon_eV": 19.89, "interband_onset_eV": null, "reflectance_percent": {"450 nm": 54, "550 nm": 59, "633 nm": 57, "650 nm": 57}, "permittivity_at_633_nm": {"ε1": 6.7, "ε2": 30}, "dip_in_reflectance": {"wavelength_nm": 450, "reflectance_percent": 54}, "interband_ε2": {"0.5 eV": 95, "0.75 eV": 56, "1 eV": 41, "1.25 eV": 35, "1.5 eV": 38, "2 eV": 30, "3 eV": 23, "5 eV": 9.3}, "colour_CIELAB": {"L*": 81, "a*": -2, "b*": 3, "C*": 4}, "sunlight_absorbed_by_an_opaque_piece_percent": 40, "daylight_through_a_10_nm_film_percent": 14, "absorption_of_a_small_sphere_in_water_um2_per_um3": {"400 to 700 nm": 9.8, "700 to 1350 nm": 3.6}, "mean_interband_ε2_from_800_to_2500_nm": 48}, "structure": {"cell": {"a": 5.354}, "sites": [["Nb", "6c", 0.25, 0, 0.5], ["Bi", "2a", 0, 0, 0]], "relaxed_in": "r²SCAN", "starting_structure": "a calculated one from the Materials Project"}, "ground_state": {"method": "r²SCAN", "program": "dft", "energy_above_hull_meV_per_atom": 0, "magnetic_order": "none"}, "notes_on_the_results": {"notes": ["The mean ε₁ first rises through zero at 0.12 eV, but with an ε₂ of 354 that is too damped to count as a plasmon. The lowest zero that is sharp, or has little loss, is the plasmon at 19.89 eV.", "The mean ε₂ of the transitions between bands is already over 1 at 0.3 eV, the lowest energy that is looked at, so no onset is given. A clear window, in which it stays under 1 just above the plasmon, is looked for only where the plasmon lies under 5 eV.", "The absorption of a small sphere of it in water has no strong, clear peak between 0.5 and 5 eV, but rises to 56 μm² per μm³ by 5 eV. The sphere's plasmon needs ε₁ near −3.5 and a small ε₂."]}, "run_times": {"this_property": ["r²SCAN single point with independent-particle optics (8 atoms, 500 k-points, 75 empty bands): 2.1 min on 4 vCPUs (AMD EPYC)."]}}